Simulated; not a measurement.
{"material": "amorphous Zr₇₀La₁₆Si₁₄ oxide", "nominal_atomic_percent": {"La": 5.48, "O": 65.75, "Si": 4.79, "Zr": 23.97}, "how_its_cells_were_made": "The learned potential PET-MAD-S 1.6 cooled 6 melts of about 101 atoms (starting temperature 3600 to 4100 K) at 78 to 90 K/ps, with its pressure corrected to DFT's, to 45% of their starting temperature, and then to 300 K in a few ps. VASP, in r²SCAN+rVV10 without spin, then relaxed each glass's atoms and volume at 0 K. Springs kept the hot anions from pairing. So fast a quench leaves more disorder than a real glass has, and the composition may really crystallise or unmix.", "cell": "Number 1 of 6. One cell's values scatter about the glass's.", "atoms_in_the_cell": {"La": 6, "O": 67, "Si": 5, "Zr": 24}, "structure": {"method": "A learned potential's quench, last relaxed in r²SCAN+rVV10 by our DFT code.", "cubic_cell_side_angstrom": 11.055, "positions_angstrom": {"La": [[5.41, 4.78, 2.03], [3.69, 2.43, 4.7], [5.83, 10.19, 5.92], [1.7, 8.37, 6.42], [0.28, 8.46, 3.1], [5.98, 5.95, 5.75]], "O": [[9.15, 4.72, 1.32], [2.47, 5.15, 10.09], [8.0, 10.52, 10.41], [3.86, 10.5, 9.72], [4.3, 11.01, 3.65], [9.4, 8.45, 4.96], [4.46, 6.63, 0.7], [2.33, 10.24, 1.71], [9.99, 10.47, 2.98], [2.99, 6.26, 5.71], [1.36, 1.41, 7.14], [3.78, 9.57, 7.2], [2.18, 9.51, 4.26], [9.77, 2.81, 3.12], [8.17, 6.16, 4.68], [4.3, 4.57, 7.15], [4.48, 1.27, 6.69], [11.05, 6.84, 7.61], [10.93, 10.69, 10.78], [2.2, 3.05, 1.41], [5.68, 9.86, 1.27], [1.95, 1.06, 3.53], [7.25, 10.08, 3.81], [0.36, 6.34, 10.87], [6.34, 10.44, 8.32], [6.3, 8.09, 5.15], [5.77, 8.58, 10.07], [0.44, 4.67, 2.86], [8.98, 2.51, 10.22], [5.97, 3.38, 5.58], [8.14, 10.51, 6.4], [2.06, 6.79, 2.35], [7.49, 6.74, 10.96], [6.89, 3.28, 0.74], [5.59, 2.31, 3.24], [11.0, 10.25, 6.1], [1.64, 4.6, 7.42], [9.56, 6.82, 2.66], [8.01, 8.68, 1.63], [7.48, 2.47, 7.55], [7.49, 3.96, 3.45], [10.22, 4.75, 5.39], [10.15, 0.5, 8.31], [2.57, 8.37, 10.35], [10.23, 1.66, 5.52], [6.52, 4.58, 8.84], [10.28, 3.74, 7.92], [0.63, 3.43, 9.99], [0.6, 6.91, 4.84], [1.42, 10.24, 8.27], [1.89, 1.13, 10.1], [4.55, 3.6, 0.07], [8.15, 5.83, 7.24], [9.3, 5.56, 9.63], [1.59, 3.46, 4.72], [7.95, 0.81, 1.66], [7.54, 1.37, 4.51], [2.95, 6.87, 8.11], [10.49, 8.51, 0.88], [3.69, 2.44, 8.82], [5.28, 1.14, 0.79], [3.84, 4.66, 3.7], [5.65, 7.24, 7.84], [10.7, 1.82, 1.03], [8.52, 8.32, 8.42], [6.35, 6.84, 2.7], [6.05, 1.8, 9.63]], "Si": [[5.71, 2.5, 11.05], [6.8, 2.77, 4.31], [2.72, 10.68, 3.28], [2.98, 5.51, 7.17], [0.37, 0.09, 7.36]], "Zr": [[1.84, 10.24, 10.8], [6.11, 7.89, 0.95], [7.34, 6.74, 8.89], [4.21, 8.38, 8.78], [9.29, 10.18, 1.05], [3.15, 0.62, 8.13], [1.97, 5.52, 3.95], [9.5, 6.62, 0.56], [8.4, 3.76, 8.69], [8.35, 10.25, 8.37], [8.79, 2.7, 1.3], [2.42, 6.65, 0.35], [5.55, 2.97, 7.8], [6.21, 0.32, 2.61], [5.9, 10.74, 10.37], [0.74, 2.62, 2.68], [0.31, 5.33, 9.06], [7.81, 8.02, 3.7], [9.42, 4.91, 3.45], [9.24, 0.02, 4.84], [9.69, 6.69, 6.1], [0.18, 3.19, 6.23], [2.61, 3.17, 10.5], [10.81, 1.63, 10.06]]}}, "density": {"method": "The volume that VASP's r²SCAN+rVV10 gave after the learned potential's quench.", "known_error": "It was 4% from the measured density (root mean square) in 45 oxide glasses and dense films.", "g_per_cm3": 5.2}, "thermal_conductivity": {"method": "Calculated by the harmonic theory of Allen and Feldman, in r²SCAN+rVV10 without spin, by our plane-wave PAW DFT code. That relaxed the cell's atoms again at its volume, to 0.003 eV/Å, and found its force constants by perturbation theory, at 500 eV and Γ. They were interpolated to 4×4×4 wavevectors, with the long-ranged forces of the Born charges. A mode's diffusivity sums its couplings to the others by the heat flux, and we gave that sum's delta function a Gaussian's standard deviation of 1.1 meV, which is four spacings of the lower half of the modes. The modes have Bose–Einstein statistics, and the structure is frozen at every temperature. Anharmonicity, the long free paths of sound waves, any electrons' heat and a film's interfaces are left out.", "known_error": "It usually reads low, and it failed its check on films. For about 55 bulk oxide glasses at room temperature, it gave a median 0.8 of the measured value, and 0.65 to 1.1 for eight in ten. About a quarter of those were measured as diffusivities, which we multiplied by our own heat capacities. For 19 oxide and nitride films the median was 0.8 too, but that range was 0.5 to 1.6, and it predicted the changes between one laboratory's films no better than assuming none. In–Zn and In–Ga–Zn oxides read 0.45 to 0.75, and no oxide of Hf or Zr could be checked. Other temperatures are nearly unchecked, and the cold values can be much lower still, as Si₃N₄'s was at 100 K.", "at_300_k_w_per_m_k": 0.865, "along_x_y_and_z_at_300_k_w_per_m_k": [0.873, 0.84, 0.882], "by_temperature_w_per_m_k": {"100 K": 0.426, "150 K": 0.599, "200 K": 0.721, "250 K": 0.806, "300 K": 0.865, "400 K": 0.938, "500 K": 0.978, "600 K": 1.0}}, "dielectric_response": {"method": "Perturbation theory in r²SCAN+rVV10 by our DFT code, on a shifted 2×2×2 mesh, with the ions' part from the harmonic modes at Γ. One soft mode can dominate that part in a cell.", "known_error": "These weren't themselves checked against measurements. In 356 oxide cells both constants were a median 2% above those of a method in VASP, whose static constant erred by about 25% against measured oxides. That one was 1.6 to 1.8 times too high for five of nine films with much La or Zr, and only 0.4 to 0.6 of the four highest measured constants, those of Nb₂O₅, SrTa₂O₆, LaLuO₃ and a bismuth borate.", "electronic_dielectric_constant": 4.23, "static_dielectric_constant": 23.0, "mean_born_charges_e": {"La": 4.21, "O": -2.46, "Si": 3.45, "Zr": 5.1}}, "run_times": ["r²SCAN+rVV10 relaxation, perturbation theory with a field and Allen–Feldman sums in our DFT code (102 atoms): 612 s on 16 vCPUs (AMD EPYC)."]}